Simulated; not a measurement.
{"step": "Si• + H₂ → Si–H + H", "site": "a dangling bond on Si, backed by two Si and one O", "place": "0.6 Å into the Si from interface 2, the lower (001) face of Si under Al₂O₃", "stack": "Al₂O₃ on Si(001)", "series": ["a molecule that passivates one dangling bond and frees an H atom (at H120, a dangling bond on Si, backed by two Si and one O) in a stack of Al₂O₃ on Si(001), by the molecule", "the step X• + H₂ → X–H + H (X is the site's own atom), at the dangling bonds in a stack of Al₂O₃ on Si(001)"], "model": "The clean cell has 255 atoms and is 10.9 × 10.9 Å in the plane. It repeats 17 Å of Si and 15 Å of amorphous Al₂O₃, with no vacuum. The cell is a periodic stack of 17 Å of Si(001), at its own r²SCAN lattice in the plane, and 15 Å of amorphous Al₂O₃, of about 3.2 g/cm³. The channel's two faces have 24 Si–O and 4 Si–H bonds, and 2 Si–Si between their own atoms. The film has just enough oxygen to close every shell. The learned potentials NEP89 and PET-MAD melted the film and cooled it over about 110 ps, with restraints that kept the faces' chosen bonds, the layers and a small dipole, and kept it from crystallising. It was chosen from several such quenches for a clean gap and a weak field in the channel, in r²SCAN. r²SCAN made and undid 12 defects in it, to let it settle, and relaxed its atoms and its period. A real interface has many local structures, and this is only one model. The disorder of so small a cell leaves a built-in field of about 0.7 V/nm in the film, in HSE06, which shifts its levels with depth.", "method": "Plane-wave PAW DFT in our DFT code, with waves that fade out about a cutoff of 510 eV and end at 561, the one k-point (¼, ¼, ¼) and 0.01 eV of Gaussian smearing. A model of springs sketched routes for this step, with its possible partners and the sides from which they meet. PET-MAD and another learned potential followed those, and proposed 2 routes. The meta-GGA r²SCAN took a single point at each one's top, and relaxed the ends of each, with all atoms free in a fixed lattice. It ran a climbing-image nudged elastic band of five inner images on 2 of them, and the one with about the lowest top is given, with a preference for the named bonds and for low ends. That path dipped under an end, so it was run again from the dip. The screened hybrid HSE06 then relaxed that route's ends and band again. The values in the double range-separated hybrid HISS and the long-range corrected hybrid LC-ωPBE are single points on HSE06's structures. The values in r²SCAN+rVV10 and the GGA RPBE are single points on r²SCAN's structures. The periodic images of each stage's fitted dipole are removed by this study's own model of layered dielectrics. Every functional's start, top and end were solved with a search for lower electronic states. This is one step at one site of one model, and another mechanism can be lower. The energies have no vibrations, tunnelling or temperature.", "known_errors": "Against 10 measured activation energies of H₂'s reaction with dangling bonds and of the H's loss, with zero-point terms, HSE06 was 0.35 eV off on average (16% of their size). That missed our marks, but beat predicting no change between like cases. The others' mean misses were: HISS 0.36 eV (17%), r²SCAN 0.39 eV (18%). At the Si and Ge of a channel, its barriers counted from H₂ in the gas were on average 0.33 eV too low (21%), and its energies to free an H atom 0.48 eV too high (18%). Some of the measured barriers count from H₂ dissolved in the oxide, which could move that first error by 0.1 eV (6%) either way. Those are all in Si, SiGe, SiC or SiO₂, and no other material's, passivant's or step's energy was checked. In 162 cases drawn at random, a wider search from another seed found a top over 0.1 eV lower in r²SCAN for 11, by up to 1.05 eV (65% of its barrier). In 124 cases, VASP's r²SCAN barrier on the same structures differed by 0.01 eV on average (0.9%). A site alone was relaxed once from the clean stack's structure, with no search for lower forms. ", "notes": ["In HSE06 and r²SCAN the H that is given off ends bonded to Si5, and not as a free atom.", "In HSE06, HISS, LC-ωPBE, r²SCAN, r²SCAN+rVV10 and RPBE the end has spin or a change of bonds elsewhere in the stack. Its energy then depends on this thin cell, so no barrier or reaction energy uses it."], "conventions": "The reaction energy is the end's less the start's. Each is this route's own local minimum, with the reactants or the products side by side, and their lowest form can lie well under it. Atoms keep their numbers in the clean stack, but for added ones and the site's own H, which follow those, and z runs across the layers. Each near atom is given in one periodic image, so a bond may cross the cell's edge. An IAO charge is an atom's charge in our DFT code's intrinsic atomic orbitals.", "bonds_in_HSE06": {"broken": ["Si5–Si8", "H256–H257"], "formed": ["Si2–H256", "Si5–H257"]}, "barrier_eV": {"HSE06": 0.93, "HISS": 0.96, "LC-ωPBE": 0.93, "r²SCAN": 0.89, "r²SCAN+rVV10": 0.89, "RPBE": 0.79}, "eV over the neutral dangling bond alone and H₂ in the gas": {"start": {"HSE06": 0.13, "HISS": 0.09, "LC-ωPBE": 0.12, "r²SCAN": 0.08, "r²SCAN+rVV10": -0.02, "RPBE": 0.42}, "top": {"HSE06": 1.06, "HISS": 1.05, "LC-ωPBE": 1.05, "r²SCAN": 0.97, "r²SCAN+rVV10": 0.87, "RPBE": 1.22}}, "eV over the neutral passivated site alone and a free H atom": {"start": {"HSE06": -0.91, "HISS": -0.86, "LC-ωPBE": -0.8, "r²SCAN": -1.08, "r²SCAN+rVV10": -1.15, "RPBE": -0.88}, "top": {"HSE06": 0.02, "HISS": 0.09, "LC-ωPBE": 0.14, "r²SCAN": -0.19, "r²SCAN+rVV10": -0.26, "RPBE": -0.08}}, "reaction_energy_between_the_separated_parts_eV": {"HSE06": 1.04, "HISS": 0.95, "LC-ωPBE": 0.91, "r²SCAN": 1.16, "r²SCAN+rVV10": 1.13, "RPBE": 1.3}, "agreement_of_the_functionals": {"spread_of_the_barrier": "0.17 eV, or 18% of HSE06's barrier"}, "paths": {"HSE06": {"distance_along_it_angstrom": [0.0, 1.23, 3.53, 4.95, 6.29, 7.99, 9.18], "uncorrected_energy_eV": [0.0, 0.05, 0.09, 0.12, 0.06, 0.93, -0.12], "lengths_angstrom": {"Si2–H256": [2.57, 3.18, 3.23, 2.37, 2.41, 1.54, 1.48], "Si5–Si8": [2.4, 2.39, 2.39, 2.39, 2.39, 2.42, 3.59], "Si5–H257": [3.03, 3.39, 3.3, 2.68, 2.77, 2.47, 1.49], "H256–H257": [0.76, 0.76, 0.75, 0.76, 0.76, 1.42, 1.99]}}, "r²SCAN": {"distance_along_it_angstrom": [0.0, 1.12, 2.8, 4.1, 5.73, 6.98, 8.5], "uncorrected_energy_eV": [0.0, 0.02, 0.11, 0.11, 0.12, 0.89, -0.15], "lengths_angstrom": {"Si2–H256": [2.56, 3.22, 3.11, 2.93, 2.31, 1.66, 1.48], "Si5–Si8": [2.4, 2.4, 2.4, 2.4, 2.39, 2.53, 3.63], "Si5–H257": [3.02, 3.39, 3.22, 3.19, 2.59, 1.92, 1.49], "H256–H257": [0.76, 0.76, 0.76, 0.74, 0.76, 1.26, 2.01]}}}, "hydrogen's_vibrations_in_r²SCAN": {"moving_atoms_with_all_others_held": ["H256", "H257"], "harmonic_modes_per_cm": {"start": [308, 364, 468, 510, 787, 4088], "top": ["1415i", 436, 551, 831, 878, 1339], "end": [589, 650, 788, 874, 2118, 2177], "H₂ in the gas": [4437]}, "zero_point_energy_to_add_eV": {"barrier": {"H": -0.154, "D": -0.109}, "top_over_H₂_in_the_gas": {"H": -0.02, "D": -0.02}, "reverse_barrier": {"H": -0.196, "D": -0.139}, "reaction_energy": {"H": 0.042, "D": 0.029}}}, "rates": {"about": "Estimates as (kT/h) exp(−barrier/kT), with any zero-point term above, and with no entropy or tunnelling. They are for atoms that already lie as at that end, so the supply of a reactant isn't in them. A barrier under 0.15 eV has none, nor has a path with no top between its ends, or an end that is held or that lies over a dip. The isotope ratio is from the harmonic partition functions of the modes above. An error of 0.1 eV is a factor of 18 at 125 °C, and of 6 at 400 °C.", "forward at 125 °C": {"log10_per_second": {"HSE06": 3.1, "HISS": 2.7, "LC-ωPBE": 3.1, "r²SCAN": 3.6, "r²SCAN+rVV10": 3.6, "RPBE": 4.9}, "spread_in_decades": 2.2, "rate_over_that_with_D_for_every_moving_H": 5.1}, "forward at 400 °C": {"log10_per_second": {"HSE06": 7.3, "HISS": 7.1, "LC-ωPBE": 7.3, "r²SCAN": 7.6, "r²SCAN+rVV10": 7.6, "RPBE": 8.4}, "spread_in_decades": 1.3, "rate_over_that_with_D_for_every_moving_H": 2.9}}, "electrons_in_HSE06": {"gap of Si, eV": 1.13, "start": {"iao_charges": {"H256": 0.02, "H257": 0.05, "Si2": 0.5}, "hirshfeld_spins": {"Si2": 0.5}, "localised orbitals over the valence edge of Si": [{"eV": -0.09, "spin": "up", "filling": 1.0, "largest_shares": {"Si2": 0.31, "Si10": 0.08, "H256": 0.07, "Si9": 0.06}}, {"eV": 1.49, "spin": "down", "filling": 0.0, "largest_shares": {"Si2": 0.19, "Si9": 0.04, "Si10": 0.04, "H256": 0.04}}]}, "top": {"iao_charges": {"H256": -0.1, "H257": -0.03, "Si2": 0.67}, "hirshfeld_spins": {"H257": 0.47, "Si2": 0.13}, "localised orbitals over the valence edge of Si": [{"eV": 1.27, "spin": "down", "filling": 0.0, "largest_shares": {"H257": 0.32, "H256": 0.07, "Si2": 0.06}}]}, "end": {"iao_charges": {"H256": -0.13, "H257": -0.16, "Si2": 0.68}, "hirshfeld_spins": {"Si8": 0.57}}}, "ends_in_HSE06": {"start": [{"atom": "H256", "bonds_angstrom": {"H257": 0.762}}, {"atom": "H257", "bonds_angstrom": {"H256": 0.762}}, {"atom": "Si2", "bonds_angstrom": {"O116": 1.652, "Si10": 2.323, "Si9": 2.347}, "bond_angles_degrees": [109.7, 110.8, 112.1]}], "end": [{"atom": "H256", "bonds_angstrom": {"Si2": 1.476}}, {"atom": "H257", "bonds_angstrom": {"Si5": 1.494}}, {"atom": "Si2", "bonds_angstrom": {"H256": 1.476, "O116": 1.654, "Si10": 2.319, "Si9": 2.365}, "bond_angles_degrees": [104.8, 106.8, 108.1, 110.5, 111.9, 114.8]}]}, "near_atoms_in_HSE06_angstrom": {"start": {"H257": [-0.84, -0.9, -1.28], "H256": [-1.18, -0.25, -1.08], "Si5": [1.67, -1.91, 0.11], "Si2": [-1.87, 1.77, 0.33], "O123": [1.34, -1.75, -1.47], "Si13": [2.52, -0.1, 1.44], "Si12": [-0.05, -2.64, 1.6], "Si10": [-0.24, 2.89, 1.55], "Si9": [-2.95, 0.12, 1.61], "O217": [0.13, -0.4, -3.55], "O122": [-1.8, -3.05, -0.79], "Al145": [-1.6, -0.18, -3.27], "O147": [-2.69, 1.02, -2.41], "Al160": [1.13, -1.89, -3.2], "O116": [-2.99, 2.84, -0.26], "O179": [1.25, 2.05, -3.36], "O125": [1.16, 3.86, -1.29], "Si4": [-1.33, -4.09, 0.35], "O119": [-3.97, -1.26, -1.26], "Al163": [-2.98, -2.66, -1.92], "O176": [-2.55, -1.65, -3.35], "Al229": [0.66, 3.67, -2.91], "Al182": [-4.37, 0.38, -2.13], "Si8": [3.39, -3.57, 0.28], "Al253": [-2.44, 2.47, -3.53], "O165": [-1.02, 3.55, -3.48], "Si20": [-1.64, 4.21, 2.9], "Si3": [-4.19, 3.91, 0.17]}, "top, those over 0.1 Å from the start": {"H257": [0.0, 0.0, 0.0], "H256": [-0.9, 0.93, -0.58], "Al145": [-1.64, -0.19, -3.36], "O116": [-2.91, 2.79, -0.3]}, "end, those over 0.1 Å from the start": {"H257": [0.0, -0.23, -0.21], "H256": [-1.04, 1.33, -0.87], "Si5": [1.04, -1.28, 0.02], "Si2": [-1.8, 1.83, 0.3], "O123": [1.46, -1.87, -1.43], "O217": [0.1, -0.41, -3.46], "Si8": [3.64, -3.74, 0.24]}}, "other_routes_in_r²SCAN": ["Its top lies 0.00 eV over the given one's."], "run_times": ["r²SCAN relaxation in our DFT code (255 atoms): 63 s on 16 vCPUs (AMD EPYC).", "r²SCAN single point with a search for lower states in our DFT code, 2 runs (254 to 255 atoms): 123 to 339 s each on 16 vCPUs (AMD EPYC, Intel Xeon).", "sketches of the reaction's routes from a model of springs: 5 s on 2 vCPUs (AMD EPYC).", "searches for saddles and their ends with a learned potential, and not DFT (256 atoms): 61 s on one shared H100.", "r²SCAN single point in our DFT code, 2 runs (256 atoms): 67 to 184 s each on 16 vCPUs (AMD EPYC, Intel Xeon).", "r²SCAN relaxation of a reaction's end in our DFT code, 7 runs (254 to 256 atoms): 113 to 325 s each on 16 vCPUs (AMD EPYC, Intel Xeon).", "search of the reaction's routes with the learned potential PET-MAD (256 atoms): 680 s on 16 vCPUs (Intel Xeon).", "r²SCAN elastic band in our DFT code, 3 runs (256 atoms): 2,920 to 6,675 s each on 16 vCPUs (AMD EPYC, Intel Xeon).", "r²SCAN single point with a search for lower states in our DFT code, 3 runs (256 atoms): 12 to 14 s each on one H100.", "HSE06 relaxation in our DFT code (255 atoms): 289 s on 16 vCPUs (AMD EPYC).", "HSE06 single point with a search for lower states in our DFT code (255 atoms): 433 s on 32 vCPUs (AMD EPYC).", "HSE06 relaxation of a reaction's end in our DFT code, 3 runs (254 to 256 atoms): 20 to 22 s each on one H100.", "HSE06 elastic band in our DFT code (256 atoms): 259 s on one H100.", "HSE06 single point with a search for lower states in our DFT code, 4 runs (254 to 256 atoms): 32 to 44 s each on one H100.", "HISS single point with a search for lower states in our DFT code, 4 runs (254 to 256 atoms): 48 to 58 s each on one H100.", "HISS single point with a search for lower states in our DFT code (255 atoms): 512 s on 32 vCPUs (AMD EPYC).", "RPBE single point with a search for lower states in our DFT code, 4 runs (254 to 256 atoms): 12 to 13 s each on one H100.", "RPBE single point with a search for lower states in our DFT code (255 atoms): 220 s on 16 vCPUs (Intel Xeon).", "r²SCAN+rVV10 single point with a search for lower states in our DFT code, 4 runs (254 to 256 atoms): 13 to 14 s each on one H100.", "r²SCAN+rVV10 single point with a search for lower states in our DFT code (255 atoms): 202 s on 16 vCPUs (Intel Xeon).", "LC-ωPBE single point with a search for lower states in our DFT code, 4 runs (254 to 256 atoms): 68 to 92 s each on one H100.", "LC-ωPBE single point with a search for lower states in our DFT code (255 atoms): 66 s on one H200.", "r²SCAN displacements of hydrogen in our DFT code, 3 runs (256 atoms): 939 to 1,594 s each on 16 vCPUs (AMD EPYC 9755, Intel Xeon)."]}